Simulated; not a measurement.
{"formula": "KMo3O9", "space_group": "C2/m", "property": "the band gap in LAK, TASK, mTASK or HLE17, semilocal stand-ins for a hybrid", "method": {"name": "a meta-GGA made for gaps, starting from the crystal as relaxed in r²SCAN+U (U = 2.7 eV on Mo)", "program": "VASP 6.6.1", "settings": {"functional": "LAK"}, "in_general": "Each meta-GGA is self-consistent on the ground state's structure and magnetic order, without spin–orbit coupling. Against measured gaps, our mean signed errors for s–p semiconductors and for insulators over 4.5 eV were: TASK +0.1 and −0.5 eV, mTASK +0.4 and +0.5, LAK −0.2 and −2.4, HLE17 −0.3 and −1.7, and r²SCAN −0.6 and −2.5. All were low for oxides with empty d shells, and TASK averaged −0.7 in oxides and fluorides. VASP gives the levels, and our own scripts find the band edges. Any check in GPAW calls Libxc through a wrapper of our own for LAK and HLE17, and makes some of its PAW files afresh."}, "values": {"band_gap_in_LAK_in_eV": null, "excess_of_the_least_direct_gap_over_the_band_gap_in_LAK_in_eV": null}, "structure": {"cell": {"a": 14.634, "b": 7.666, "c": 6.409, "beta": 92.4}, "sites": [["K", "4i", 0.1909, 0, 0.8391], ["Mo", "4i", 0.3768, 0, 0.3616], ["Mo", "8j", 0.0604, 0.2399, 0.2665], ["O", "4g", 0, 0.2442, 0], ["O", "4i", 0.0374, 0, 0.2942], ["O", "4i", 0.2763, 0, 0.4856], ["O", "4i", 0.3481, 0, 0.102], ["O", "4i", 0.4609, 0, 0.6943], ["O", "8j", 0.0826, 0.2634, 0.5861], ["O", "8j", 0.1702, 0.2348, 0.1993]], "relaxed_in": "r²SCAN+U (U = 2.7 eV on Mo)", "starting_structure": "a measured one from the Crystallography Open Database"}, "notes_on_the_results": {"notes": ["Band gap in LAK, by VASP, on the structure and in the magnetic order that r²SCAN+U gave: not settled, since the run in r²SCAN from which it starts did not keep the ground state's moments."]}, "run_times": {"this_calculation": ["VASP, r²SCAN starting ground state, with its SCF unconverged, 2 runs (26 atoms, 48 k-points, spin-polarised): 8.1 to 8.9 min each on 16 vCPUs (AMD EPYC)."]}}